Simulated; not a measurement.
{"fragment": "CF3C(O)CO", "formula": "C3O2F3", "face": "Rh(211)", "about": "Part of a network of reactions for the thermal atomic layer deposition of Rh on itself. The slab was cut from the crystal at rev-vdW-DF2's lattice (a = 3.811 Å), and is 8.4 Å thick, with its lowest 50% of atoms held. It has (111) terraces three atoms wide, between (100) steps. In rev-vdW-DF2's tests of this slab with Cl, CO and an adatom, a finer k-mesh than the energies' moved an energy of adsorption by up to 0.02 eV (1.3%), a wider cell (where the site was the same) by 0.006 eV (0.4%), and more held layers by 0.03 eV (1.7%), where the percentages are of those energies' mean size. The clean slab has no moment in rev-vdW-DF2, but r²SCAN+rVV10 has a magnetic state that is 2 meV an atom lower, which isn't used.", "method": "Plane-wave PAW DFT. rev-vdW-DF2 made the structures and vibrations, from starts that learned potentials proposed, and r²SCAN+rVV10, optB88-vdW and RPBE are single points on those structures. optB88-vdW is close kin to rev-vdW-DF2, so their agreement shows little, and RPBE has no dispersion, so it binds large fragments too weakly. A star marks what is adsorbed. Each fragment is alone in its cell on a clean face, where a film that grows is crowded and rough. Energies are electronic, with no zero-point energy unless they say so. The slab is Rh72, with its lowest 36 atoms held, in a cell of 1.07 nm² by 25 Å, with a dipole correction. Its k-mesh is 2×2 shifted for structures and 3×3 for energies, which are extrapolated from a Gaussian smearing of 0.2 eV. Each energy had a search for lower electronic states. rev-vdW-DF2's also tested for a magnet, and the other methods have spin only where it found one. Free molecules and solids were relaxed in rev-vdW-DF2 too, in cells and meshes of their own, and each method has one cutoff for them and the slab. Atoms count as bonded within 1.22 times the sum of their covalent radii plus 0.1 Å, and hollows of different stacking aren't told apart. Wavenumbers are with the slab held still, so by the reduced mass the stretch of a bond to one of its atoms is too low, by up to about half where that atom is much the lighter.", "search": "The learned potential PET-MAD relaxed 112 starts, which were made by docking it at random sites. It then tried 96 changes to the lowest. Another learned potential relaxed 144 more starts. DFT relaxed 5 of the proposed structures.", "known_errors": ["Against 9 binding energies of H, O and small molecules on Ru, Rh and Ir, derived from measurements, the mean absolute error was 0.33 eV (29% of the mean size) in rev-vdW-DF2, 0.49 (43%) in r²SCAN+rVV10, 0.33 (29%) in optB88-vdW and 0.29 (25%) in RPBE. In rev-vdW-DF2, all of them were too strong. RPBE's error is mostly that of NH₃ and two alkanes, which it binds too weakly or not at all. In rev-vdW-DF2, 7 differences between them of over 0.2 eV (0.61 on average) were 25% off, and 100% had the right sign. So rev-vdW-DF2 missed our pass mark (0.2 eV and 25%, with differences under 50% off and 85% right in sign). Trends between faces are barely tested. No measured case had a halogen, a precursor or a large ligand, or was on Mo or a compound.", "A random 75 early fragments were searched again, about three times as hard and from another seed. In rev-vdW-DF2 that found a state over 0.1 eV lower (3% of a mean formation energy) in 6 of them, by at most 0.8 eV. The larger ones among them had had about 50 to 65 starts on PET-MAD, where later ones have 112."], "first_starts_that_became_something_else_on_PET-MAD": {"CF2C(O)CO* + F*": 1}, "formation_energy_eV": {"reaction": "2 H2O(g) + 3 CH4(g) + 3 HF(g) → CF3C(O)CO* + 9.5 H2(g)", "rev-vdW-DF2": 5.1, "r²SCAN+rVV10": 5.31, "optB88-vdW": 4.92, "RPBE": 7.17, "range": "2.25 eV, 40% of their mean size (0.39 eV without RPBE)", "signs": "agree"}, "in_rev-vdW-DF2": {"bonded": "O to 1 Rh (×2); C to 1 Rh (×2)", "bonds_to_the_slab_Å": {"O1–Rh(s)": [2.19], "C2–Rh(s)": [1.98], "C3–Rh(s)": [2.12], "O4–Rh(s)": [2.01]}, "own_bonds_Å": {"O1–C2": 1.26, "C2–C3": 1.51, "C3–O4": 1.34, "C3–C5": 1.54, "C5–F6": 1.35, "C5–F7": 1.35, "C5–F8": 1.36}, "bader_charge_e": -0.82, "bader_charges_e": {"O1": -1.02, "C2": 0.69, "C3": 0.58, "O4": -0.96, "C5": 1.76, "F6": -0.61, "F7": -0.62, "F8": -0.63}, "work_function_eV": {"clean": 5.15, "with_it": 5.71}, "d_band_centre_of_the_bonded_atoms_when_clean_eV": -1.73, "largest_move_of_a_slab_atom_Å": 0.09, "wavenumbers_cm-1": "47 52 61 112 143 189 218 263 345 356 372 447 502 507 598 647 685 756 991 1079 1087 1134 1189 1395", "poses_and_their_eV_above_it_on_the_structures_mesh": [["O to 1 Rh (×2); C to 1 Rh (×2)", 0.0], ["O to 2 Rh; C to 2 Rh; C to 1 Rh; O to 1 Rh", 0.12], ["O to 1 Rh; C to 1 Rh (×2); O to 2 Rh", 0.12]], "structure_Å": "O1 0.00 0.00 1.17; C2 0.06 -1.16 0.68; C3 -0.10 -2.42 1.48; O4 0.88 -3.33 1.48; C5 -0.75 -2.27 2.87; F6 0.12 -1.75 3.76; F7 -1.16 -3.47 3.34; F8 -1.84 -1.45 2.83; Rh(s) 0.30 1.21 -0.63; Rh(s) -0.02 -1.34 -1.29; Rh(s) -1.49 -3.09 0.03; Rh(s) 0.65 -4.72 0.05"}, "run_times": ["a search for a fragment's poses with the learned potential PET-MAD (80 atoms): 733 s on 16 vCPUs (AMD EPYC).", "relaxations with a learned potential, and not DFT (80 atoms): 26 s on one shared H100.", "rev-vdW-DF2 relaxation of a slab, 6 runs (72 to 80 atoms): 34 to 179 s each on 16 vCPUs (AMD EPYC, Intel Xeon).", "rev-vdW-DF2 single point on a slab, with a search for lower electronic states, 3 runs (72 to 80 atoms): 25 to 363 s each on 16 vCPUs (AMD EPYC).", "r²SCAN+rVV10 single point on a slab, with a search for lower electronic states, 2 runs (72 to 80 atoms): 122 to 438 s each on 16 vCPUs (AMD EPYC, Intel Xeon).", "optB88-vdW single point on a slab, with a search for lower electronic states, 2 runs (72 to 80 atoms): 38 to 146 s each on 16 vCPUs (AMD EPYC, Intel Xeon).", "RPBE single point on a slab, with a search for lower electronic states, 2 runs (72 to 80 atoms): 29 to 42 s each on 16 vCPUs (AMD EPYC).", "rev-vdW-DF2 force constants of an adsorbate by finite differences in the DFT code, 2 runs (80 atoms): 353 to 798 s each on 16 vCPUs (AMD EPYC, Intel Xeon)."]}